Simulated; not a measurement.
{"material": "amorphous SiO₂/largely crystalline HfO₂ with an oxide layer of 75% W and 25% Yb", "family": "dipole layers between amorphous silica and largely crystalline hafnia", "design": {"dopant": "W", "codopant": "Yb", "share": 25}, "added_cations_1e14_per_cm2": {"W": 5.44, "Yb": 1.81}, "method": "Learned potentials made this structure. NEP89 quenched the two films, and PET-MAD relaxed them, and then, with every mass set to 25 u, melted the middle of the stack at 5000 K, held it at 3200 K for 4.5 ps, cooled it to 1400 K in 9 ps and then to 100 K, and relaxed it. r²SCAN in VASP at 420 eV (PAW, Γ point, dipole correction) then relaxed it for up to 12 steps, towards 0.12 eV/Å. Atoms tagged 0 stayed where the potentials put them, and those tagged 2 moved as one body. A threshold shift is the vacuum step of a blank, which is the same stack with a layer of HfO₂, less this stack's. The learned potential is poor for open 4f shells, so it melted Lu in place of Yb, and only the DFT relaxation tells the two apart. There Yb is trivalent, with its 4f electrons held in the core, so their levels are left out of the gap. Our DFT code has no PAW file of Eu, Gd or Yb with 4f in the core, so VASP calculated these cells. The undoped ones are our DFT code's.", "check_against_measurements": "This method missed its check: for six elements, differences between mean shifts were 0.32 V off, where 0.25 was allowed and predicting no change gives 0.44. That supports a large change's direction, and not its size. The other quantities are unchecked. No measured shift was compared for W. No measured shift was compared for Yb.", "limits": "There is no silicon channel, gate metal or fixed charge, and the layer was put at the interface by hand. The potentials have no explicit long-range electrostatics. PET-MAD's energies favour large dipoles more than r²SCAN's do, so it probably exaggerates differences between layers. The slab's free faces can set its gap. The melt's height is fixed by an assumed volume for each oxide, which the added thickness mostly repeats.", "note": "This is one small glass. Its step scatters from glass to glass by 0.6 to 1.2 V, depending on the layer, so only the mean of many is a prediction. A state's shares are of its weight inside VASP's PAW spheres, and another division would give other shares.", "zero_of_the_shifts": "The blank only adds HfO₂ to HfO₂, which should shift nothing, yet its vacuum step lies 0.26 ± 0.05 V from that of the stack with no layer, for an unknown cause. So the zero of these shifts is unsure by about that much, and those from the blank were mostly more negative than the measured ones. This layer's mean shift is negative from the blank and positive from the stack with no layer, so the calculation doesn't show which way it moves a threshold.", "threshold_shift_of_all_cells_V": {"mean": -0.183, "standard_error": 0.09, "cells": 126, "mean_from_the_stack_with_no_layer": 0.083}, "r2SCAN": {"vacuum_step_hafnia_less_silica_eV": -1.487, "slab_gap_eV": 3.119, "highest_filled_state_shares": {"Si": 0.0, "O": 0.95, "Hf": 0.05, "Yb": 0.0, "W": 0.0}, "lowest_empty_state_shares": {"Si": 0.0, "O": 0.22, "Hf": 0.02, "Yb": 0.03, "W": 0.73}, "threshold_shift_V": 0.091, "largest_force_left_eV_per_angstrom": 0.754, "dopants": {"W": {"effective_coordination_number": 4.23, "oxygen_bond_angstrom": 1.829, "share_of_its_oxygens_on_Si": 0.04, "share_of_its_oxygens_on_Hf": 0.35}, "Yb": {"effective_coordination_number": 5.15, "oxygen_bond_angstrom": 2.227, "share_of_its_oxygens_on_Si": 0.09, "share_of_its_oxygens_on_Hf": 0.27}}, "Si_O_Si_bridges": 47, "oxygens_on_one_Si": 2, "O_O_bonds": 0}, "structure_from_the_learned_potentials": {"cell_angstrom": [10.5, 10.5, 30.0], "elements": "Si O O Si O O O O O O O O O O Si O O O O Si O Si O Si O O O Si O O Si O Si Si O O O O O Si O O Si Si Si Si Si O O O O O O Si Si O O O Si Si Si Si O O O O O O Si Si O O O O Hf O O Hf Hf O O Hf O O O O O Hf Hf O O Hf Hf O O Hf O O O O O Hf O O O Hf Hf Hf O O Hf O O O Hf O O O O O O O O Hf O Hf Hf Hf Hf O O O O O O O O Hf Hf Hf Hf O O O O Yb O O O O O O O O O O O O O W O O W O W Yb W W W O O O O", "tags": "10011111001101001000000010101101100110010001010000011001001111001111100122122122222111111222112121112121222112121222112211221121211122121222111111111111111111111111111111111", "positions_angstrom": [[5.422, 5.256, 9.723], [6.033, 1.217, 6.153], [3.886, 8.082, 8.469], [4.216, 4.062, 11.985], [1.239, 1.124, 11.836], [0.046, 6.589, 11.528], [10.26, 0.385, 9.673], [6.832, 4.665, 10.168], [4.447, 2.524, 7.88], [1.002, 2.716, 5.116], [3.19, 2.872, 12.307], [7.429, 2.132, 10.926], [8.086, 0.843, 7.839], [1.297, 7.828, 9.471], [3.244, 1.565, 8.409], [6.092, 9.52, 7.685], [0.77, 4.22, 12.445], [9.304, 9.105, 7.888], [6.905, 5.936, 5.882], [1.547, 9.244, 5.72], [5.449, 5.414, 8.132], [9.769, 4.477, 8.349], [0.288, 3.91, 7.249], [2.596, 6.413, 5.843], [6.454, 0.034, 12.225], [10.462, 9.365, 5.441], [7.881, 10.088, 10.069], [6.982, 0.121, 6.855], [4.006, 5.615, 12.609], [4.353, 4.198, 10.386], [2.14, 1.703, 5.731], [8.929, 4.31, 11.501], [4.125, 7.064, 11.772], [4.805, 9.402, 8.656], [7.857, 9.764, 5.787], [8.782, 3.346, 9.013], [2.586, 7.452, 11.582], [8.753, 5.523, 7.659], [1.642, 5.239, 5.245], [2.773, 1.507, 11.513], [5.622, 3.816, 5.98], [9.032, 7.354, 5.824], [8.516, 5.862, 6.095], [7.714, 0.582, 11.361], [4.952, 2.414, 6.329], [0.048, 0.164, 11.294], [9.152, 8.893, 6.252], [4.192, 6.049, 5.824], [2.104, 0.169, 5.179], [2.278, 7.878, 5.138], [9.487, 4.816, 5.234], [2.851, 1.827, 9.933], [0.507, 9.145, 11.585], [5.515, 5.344, 6.496], [2.284, 7.912, 8.22], [5.209, 9.546, 10.186], [2.138, 6.531, 7.398], [2.01, 1.713, 7.367], [8.934, 10.367, 8.854], [1.078, 7.73, 11.068], [10.425, 4.964, 11.305], [7.986, 3.57, 10.413], [3.814, 0.082, 8.247], [1.738, 9.137, 7.324], [0.176, 4.9, 9.657], [9.172, 0.523, 12.092], [5.036, 6.652, 10.478], [3.793, 0.332, 11.972], [5.061, 9.834, 11.762], [0.465, 4.179, 5.658], [3.65, 2.209, 5.382], [4.805, 8.376, 12.452], [7.286, 10.131, 24.817], [2.038, 3.12, 24.835], [7.574, 8.415, 20.735], [2.038, 10.124, 24.823], [4.481, 6.617, 24.884], [10.232, 10.197, 19.581], [5.91, 3.12, 23.343], [9.725, 3.124, 24.881], [7.285, 3.127, 24.811], [0.665, 10.125, 23.351], [9.727, 6.627, 24.875], [1.512, 8.581, 15.628], [10.142, 10.377, 17.355], [0.972, 10.114, 21.247], [0.615, 4.922, 19.379], [4.865, 3.028, 19.462], [7.417, 4.86, 20.72], [2.038, 6.627, 24.833], [4.482, 3.115, 24.879], [0.667, 3.126, 23.36], [5.025, 6.802, 19.29], [0.995, 6.664, 21.218], [10.051, 4.874, 23.065], [4.886, 10.16, 19.474], [2.074, 8.372, 22.871], [3.466, 6.425, 20.582], [3.797, 8.46, 19.198], [7.37, 6.344, 17.062], [7.322, 8.374, 22.866], [2.194, 4.827, 20.731], [10.049, 8.376, 23.059], [7.699, 2.651, 16.968], [2.077, 4.877, 22.878], [8.58, 8.375, 24.448], [3.33, 1.367, 24.456], [7.585, 1.387, 20.746], [0.926, 3.132, 21.235], [7.324, 4.882, 22.862], [2.371, 1.359, 20.807], [4.481, 10.117, 24.881], [0.984, 8.457, 19.331], [9.727, 10.125, 24.874], [8.577, 1.375, 24.445], [7.321, 1.375, 22.859], [3.483, 10.104, 21.053], [5.932, 4.86, 19.329], [10.05, 1.378, 23.061], [4.794, 1.368, 23.06], [6.371, 8.4, 19.044], [6.247, 1.41, 19.236], [4.799, 4.871, 23.068], [3.33, 8.367, 24.457], [5.689, 1.429, 15.083], [2.408, 8.365, 20.749], [8.577, 4.874, 24.448], [10.286, 6.803, 19.456], [5.912, 10.121, 23.349], [5.098, 10.445, 17.369], [8.74, 10.157, 21.037], [6.203, 6.707, 21.156], [2.074, 1.38, 22.871], [4.798, 8.368, 23.066], [8.937, 8.559, 19.15], [7.287, 6.626, 24.827], [0.946, 1.388, 19.408], [0.668, 6.625, 23.356], [5.916, 6.621, 23.354], [3.333, 4.868, 24.461], [10.184, 3.054, 19.542], [2.139, 3.834, 15.916], [8.558, 4.542, 18.72], [8.678, 3.203, 20.92], [10.301, 2.754, 17.492], [0.516, 3.922, 14.517], [3.104, 4.253, 18.67], [6.196, 10.08, 21.134], [4.047, 5.278, 15.242], [9.33, 4.691, 15.882], [9.279, 8.212, 15.314], [8.929, 1.348, 19.16], [9.83, 1.826, 15.129], [0.646, 6.064, 14.588], [3.452, 3.212, 20.965], [7.693, 0.227, 16.748], [6.611, 4.333, 15.562], [8.686, 6.53, 20.668], [5.563, 3.805, 12.899], [5.557, 5.067, 14.321], [1.819, 6.266, 17.062], [3.709, 1.323, 19.273], [7.974, 4.664, 16.96], [6.302, 6.558, 13.971], [0.315, 7.375, 15.766], [8.163, 8.48, 17.142], [3.037, 5.035, 16.985], [6.011, 1.373, 16.75], [9.334, 1.405, 16.768], [5.068, 2.842, 17.365], [6.164, 3.091, 21.192], [4.483, 6.142, 17.492], [9.962, 7.029, 17.45]]}, "structure_after_r2SCAN": {"cell_angstrom": [10.5, 10.5, 30.0], "elements": "Si O O Si O O O O O O O O O O Si O O O O Si O Si O Si O O O Si O O Si O Si Si O O O O O Si O O Si Si Si Si Si O O O O O O Si Si O O O Si Si Si Si O O O O O O Si Si O O O O Hf O O Hf Hf O O Hf O O O O O Hf Hf O O Hf Hf O O Hf O O O O O Hf O O O Hf Hf Hf O O Hf O O O Hf O O O O O O O O Hf O Hf Hf Hf Hf O O O O O O O O Hf Hf Hf Hf O O O O Yb O O O O O O O O O O O O O W O O W O W Yb W W W O O O O", "tags": "10011111001101001000000010101101100110010001010000011001001111001111100122122122222111111222112121112121222112121222112211221121211122121222111111111111111111111111111111111", "positions_angstrom": [[5.47, 5.232, 9.719], [6.033, 1.217, 6.153], [3.886, 8.082, 8.469], [4.333, 4.053, 11.991], [1.289, 1.168, 11.808], [-0.007, 6.661, 11.512], [10.277, 0.4, 9.671], [6.91, 4.691, 10.166], [4.447, 2.524, 7.88], [1.002, 2.716, 5.116], [3.294, 2.866, 12.4], [7.458, 2.132, 10.947], [8.086, 0.843, 7.839], [1.286, 7.85, 9.462], [3.244, 1.565, 8.409], [6.092, 9.52, 7.685], [1.007, 4.365, 12.247], [9.304, 9.105, 7.888], [6.905, 5.936, 5.882], [1.547, 9.244, 5.72], [5.449, 5.414, 8.132], [9.769, 4.477, 8.349], [0.288, 3.91, 7.249], [2.596, 6.413, 5.843], [6.491, -0.018, 12.233], [10.462, 9.365, 5.441], [7.912, 10.096, 10.08], [6.982, 0.121, 6.855], [4.0, 5.567, 12.559], [4.452, 4.123, 10.385], [2.14, 1.703, 5.731], [9.013, 4.275, 11.529], [4.113, 7.022, 11.758], [4.805, 9.402, 8.656], [7.857, 9.764, 5.787], [8.827, 3.326, 9.034], [2.588, 7.447, 11.548], [8.753, 5.523, 7.659], [1.642, 5.239, 5.245], [2.835, 1.52, 11.526], [5.622, 3.816, 5.98], [9.032, 7.354, 5.824], [8.516, 5.862, 6.095], [7.741, 0.577, 11.381], [4.952, 2.414, 6.329], [0.089, 0.202, 11.293], [9.152, 8.893, 6.252], [4.192, 6.049, 5.824], [2.104, 0.169, 5.179], [2.278, 7.878, 5.138], [9.487, 4.816, 5.234], [2.911, 1.86, 9.948], [0.567, 9.193, 11.585], [5.515, 5.344, 6.496], [2.284, 7.912, 8.22], [5.224, 9.535, 10.184], [2.138, 6.531, 7.398], [2.01, 1.713, 7.367], [8.948, 10.374, 8.854], [1.081, 7.761, 11.057], [10.456, 5.039, 11.252], [8.035, 3.563, 10.433], [3.814, 0.082, 8.247], [1.738, 9.137, 7.324], [0.163, 4.981, 9.616], [9.21, 0.542, 12.102], [5.028, 6.615, 10.462], [3.841, 0.328, 11.963], [5.09, 9.794, 11.764], [0.465, 4.179, 5.658], [3.65, 2.209, 5.382], [4.811, 8.334, 12.444], [8.422, 10.598, 24.42], [3.174, 3.587, 24.438], [8.692, 8.874, 20.352], [3.174, 10.591, 24.426], [5.617, 7.084, 24.487], [11.356, 10.646, 19.232], [7.046, 3.587, 22.946], [10.861, 3.591, 24.484], [8.421, 3.594, 24.414], [1.801, 10.592, 22.954], [10.863, 7.094, 24.478], [2.576, 8.952, 15.161], [11.259, 10.771, 17.028], [2.101, 10.578, 20.869], [1.698, 5.382, 19.011], [5.969, 3.496, 19.098], [8.54, 5.308, 20.332], [3.174, 7.094, 24.436], [5.617, 3.582, 24.482], [1.803, 3.593, 22.963], [6.142, 7.271, 18.945], [2.111, 7.131, 20.833], [11.186, 5.342, 22.668], [5.992, 10.632, 19.109], [3.21, 8.839, 22.474], [4.569, 6.882, 20.203], [4.934, 8.928, 18.861], [8.41, 6.788, 16.658], [8.458, 8.841, 22.469], [3.301, 5.288, 20.35], [11.184, 8.843, 22.662], [8.785, 3.068, 16.596], [3.213, 5.344, 22.481], [9.716, 8.842, 24.051], [4.466, 1.834, 24.059], [8.702, 1.848, 20.352], [2.047, 3.596, 20.843], [8.46, 5.349, 22.465], [3.488, 1.837, 20.427], [5.617, 10.584, 24.484], [2.111, 8.923, 18.964], [10.863, 10.592, 24.477], [9.713, 1.842, 24.048], [8.457, 1.842, 22.462], [4.595, 10.579, 20.671], [7.041, 5.32, 18.965], [11.185, 1.845, 22.664], [5.93, 1.835, 22.663], [7.505, 8.851, 18.664], [7.36, 1.876, 18.845], [5.935, 5.338, 22.672], [4.466, 8.834, 24.06], [6.877, 1.868, 14.726], [3.53, 8.825, 20.374], [9.713, 5.342, 24.051], [11.403, 7.27, 19.083], [7.047, 10.588, 22.952], [6.147, 10.907, 17.012], [9.856, 10.63, 20.661], [7.324, 7.176, 20.778], [3.21, 1.847, 22.474], [5.933, 8.836, 22.669], [10.069, 9.014, 18.816], [8.423, 7.093, 24.43], [2.05, 1.845, 19.046], [1.804, 7.092, 22.96], [7.052, 7.088, 22.957], [4.469, 5.335, 24.064], [11.304, 3.517, 19.147], [3.312, 4.244, 15.553], [9.622, 4.96, 18.313], [9.797, 3.657, 20.516], [11.428, 3.184, 17.108], [1.514, 4.226, 14.242], [4.174, 4.68, 18.338], [7.322, 10.545, 20.746], [5.186, 5.823, 14.95], [10.432, 5.124, 15.596], [10.331, 8.543, 14.95], [10.046, 1.798, 18.766], [10.906, 2.168, 14.8], [1.717, 6.39, 14.221], [4.577, 3.687, 20.605], [8.786, 0.637, 16.45], [7.786, 4.727, 14.996], [9.791, 6.967, 20.259], [5.78, 3.808, 12.759], [6.444, 5.167, 13.868], [2.868, 6.68, 16.698], [4.836, 1.8, 18.92], [8.986, 5.091, 16.567], [7.024, 6.476, 12.94], [1.401, 7.724, 15.386], [9.275, 8.887, 16.804], [4.128, 5.468, 16.641], [7.112, 1.821, 16.423], [10.427, 1.797, 16.464], [6.164, 3.328, 16.99], [7.29, 3.545, 20.803], [5.543, 6.597, 17.194], [11.045, 7.481, 17.106]]}, "run_times": ["melt and quench of 2 cells with the learned potential PET-MAD, 64 runs (173 atoms): 2,274 to 6,916 s each on 4 vCPUs (AMD EPYC, Intel Xeon).", "r²SCAN relaxation in VASP, 128 runs (173 atoms): 1,358 to 14,206 s each on 16 vCPUs (AMD EPYC, Intel Xeon).", "HSE06 single point in VASP, 4 runs (173 atoms): 2,264 to 3,886 s each on 16 vCPUs (AMD EPYC, Intel Xeon)."]}